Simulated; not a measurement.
{"formula": "Cs6AuCl5", "space_group": "C2/m", "property": "relaxed structure and formation energy", "method": {"name": "r²SCAN+rVV10", "program": "our DFT code"}, "notes": ["A learned potential took the relaxation's first steps, and DFT finished it. No distortion of lower symmetry was looked for, except any that an order of spins or orbitals brings, so the crystal may be unstable against one.", "The values with spin–orbit coupling rest on a further run, with no atom moved. All the others leave it out. In our tests on six compounds, our DFT code and VASP differed by 0.01 eV per atom on average in the coupling's effect on the formation energy.", "The hull is built from a list of measured and predicted phases of these elements, in the same method. Most of those were relaxed by a learned potential and then loosely by DFT, which in a few left the potential's cell as it was.", "In our tests the cohesive energies of 22 transition metals missed by 0.4 eV per atom on average, and a compound carries its elements' errors in proportion.", "A label such as Cs1 counts that element's sites, in the structure's order.", "The formation energy is relative to bcc Cs, fcc Au and Cl₂ molecules.", "Our list of phases has no other structure of this formula, so none was compared.", "In our tests on compounds of Rh, Ir, Pd, Pt or Au with oxygen or a halogen, the gap in r²SCAN+rVV10 was typically 30 to 50% narrower than HSE06's, which may itself be too wide.", "With spin–orbit coupling a gap in r²SCAN+rVV10 is usually too narrow, so it needn't be nearer the real one than the gap without."], "structure": {"cell": {"a": 8.523, "b": 14.762, "c": 8.52, "beta": 109.49}, "sites": [["Cs", "4i", 0.2559, 0, 0.7472], ["Cs", "8j", 0.2453, 0.33, 0.7464], ["Au", "2a", 0, 0, 0], ["Cl", "2d", 0, 0.5, 0.5], ["Cl", "4g", 0, 0.3327, 0], ["Cl", "4h", 0, 0.1643, 0.5]], "relaxed_in": "r²SCAN+rVV10", "before_relaxation": {"source": "a calculated one from the Alexandria database", "space_group": "C2/m", "cell": {"a": 8.741, "b": 15.132, "c": 8.736, "beta": 109.47}, "sites": [["Cs", "4i", 0.2564, 0, 0.7451], ["Cs", "8j", 0.2444, 0.3293, 0.7464], ["Au", "2a", 0, 0, 0], ["Cl", "2d", 0, 0.5, 0.5], ["Cl", "4g", 0, 0.3329, 0], ["Cl", "4h", 0, 0.1653, 0.5]]}}, "values": {"formation_energy_eV_per_atom": -1.952, "energy_above_hull_meV_per_atom": 53, "cohesive_energy_eV_per_atom": 3.21, "band_gap_eV": 4.11, "gap_is_direct": true, "least_direct_gap_eV": 4.11, "density_g_per_cm3": 3.85, "volume_Å3_per_atom": 42.1, "magnetic_order": "none", "formation_energy_with_spin_orbit_eV_per_atom": -1.941, "band_gap_with_spin_orbit_eV": 3.99, "least_direct_gap_with_spin_orbit_eV": 3.99, "dimensions_of_bonding": 3, "is_polar": false, "nearest_neighbours_Å": {"Cs–Cl": 3.42, "Cs–Au": 3.54}, "neighbours": {"Cs1": "5 Cl (1 at 3.42, 2 at 3.46 and 2 at 3.48 Å) and 1 Au at 3.54 Å", "Cs2": "5 Cl (1 at 3.44, 2 at 3.47 and 2 at 3.49 Å) and 1 Au at 3.54 Å", "Au": "6 Cs at 3.54 Å [octahedron]", "Cl1": "6 Cs (2 at 3.42 and 4 at 3.49 Å)", "Cl2": "6 Cs (4 at 3.47 and 2 at 3.48 Å)", "Cl3": "6 Cs (2 at 3.44, 2 at 3.46 and 2 at 3.49 Å)"}, "lowest_mixture_of_other_formulas": [{"formula": "CsCl", "space_group": "Pm-3m", "share_of_atoms": 0.833, "formation_energy_eV_per_atom": -2.341, "structure_is_from": "the Materials Project"}, {"formula": "CsAu", "space_group": "Cmcm", "share_of_atoms": 0.167, "formation_energy_eV_per_atom": -0.321, "structure_is_from": "Alexandria"}], "energy_above_that_mixture_meV_per_atom": 53}, "notes_on_the_results": {"notes": ["The CsAu in the mixture lies 4 meV per atom below a measured form, which is in space group Pm-3m (COD 1517937).", "The relaxed crystal is itself among the listed phases, one from Alexandria.", "No moments survive from a start with parallel spins.", "The band gap is direct, at the zone-boundary point k = (0, 0, 0.5). The valence bands are as high at a point near k = (0.38, 1, −0.17), to within 0.01 eV. Here k is in the reciprocal axes of the conventional cell."], "on_the_method": {"known_error": "On compounds with a large volume per atom in our tests, it missed measured formation enthalpies by 0.06 eV per atom and volumes by 1.7% on average. Its competing phases and elements may have used any of our builds. Put on one zero, their energies agreed within 0.13 meV per atom in nine of ten, but about one magnetic run in fifty ended in another state."}}, "run_times": {"relaxation_and_ground_state": ["The learned potential PET-MAD, first guess at the structure, which DFT may not use (12 atoms): 16 s on 4 vCPUs (AMD EPYC).", "Our DFT code, r²SCAN+rVV10 single point (12 atoms, 3×3×3 k-mesh, spin-polarised): 11 s on 16 vCPUs (Intel Xeon).", "Our DFT code, r²SCAN+rVV10 single point (12 atoms, 18 k-points): 6 s on 4 vCPUs (AMD EPYC).", "Our DFT code, r²SCAN+rVV10 relaxation, 2 runs (12 atoms): 7 s (100 k-points, 2 steps) and 14 s (3×3×3 k-mesh, 6 steps) on 16 vCPUs.", "Our DFT code, r²SCAN+rVV10 single point with band energies, 3 runs (12 atoms, 3×3×3 k-mesh): from 4 s (bands at 17 k-points) to 13 s (bands at 34 k-points) on 16 vCPUs, summing to 28 s.", "Our DFT code, r²SCAN+rVV10+SOC single point with band energies, 2 runs (12 atoms, 18 k-points): 8 s (bands at 11 k-points) and 14 s (with a search for the band edges over many further k-points) on 16 vCPUs.", "Together these used 23 vCPU-minutes."]}}